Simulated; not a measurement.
{"formula": "Cs2TaCl6", "space_group": "Fm-3m", "property": "orbital make-up of the electronic states", "method": {"name": "r²SCAN+rVV10, with Löwdin's projections of the states", "program": "our DFT code", "known_error": "In our tests on 61 crystals, our DFT code and VASP agreed within 0.05 eV on a centre and 1 point on a share nine times in ten, but another choice of orbitals often changes a share by 10 to 60% of itself, and typically moves a centre by 0.1 eV, or by 0.3 for an early metal's d and 0.7 for a metal's p."}, "notes": ["Our DFT code projects the states on free atoms' orbitals, made orthogonal by Löwdin's method, and our own script averages over energy, so counts and shares are approximate.", "A shell's centre is the mean energy of the middle 80% of its filled states, over all its element's atoms, and its marks are the means around their 10% and 90% points. Its count includes its share of the bonds, so a formally empty shell has one too.", "Energies are from the valence-band top, and states are counted down to −17 eV. A shell may have gaps between its marks, so its centre is a mean and needn't be a level. Weight in a distant band can pull a mark far out, and the centre too.", "The shares of the highest filled and the lowest empty state are means over any states that are degenerate with them. Those within 0.3 eV can differ, since a flatter band nearby can outweigh that state.", "The rest of the states lies in shells that aren't named, such as most elements' outer s, or in no orbital, as between the atoms. Most metals' empty p shells aren't projected on, so their neighbours' counts and shares take in part of that weight.", "The empty d shell of Cs isn't projected on, so the other atoms' shares take in part of that weight.", "These states are calculated without spin–orbit coupling, which would split Cs 5p and Ta 5d.", "The remaining notes are on the crystal's structure and ground state.", "Without a U, the gap in r²SCAN+rVV10 of a compound with moments on an open d shell can be several times too narrow.", "The magnetic orders were compared without spin–orbit coupling, which is strong on Ta, and can change which is lowest.", "r²SCAN+rVV10 can choose the wrong magnetic order, or give one to a crystal that really has none."], "caution": "The crystal's structure or ground state is in some doubt; see the notes after the results.", "values": {"filled_shells": {"Cs 5p": {"electrons_per_atom": 6.0, "centre_eV": -8.82, "lower_mark_eV": -8.9, "upper_mark_eV": -8.3}, "Ta 5d": {"electrons_per_atom": 3.4, "centre_eV": null, "lower_mark_eV": null, "upper_mark_eV": -0.1}, "Cl 3p": {"electrons_per_atom": 5.5, "centre_eV": -4.46, "lower_mark_eV": -6.0, "upper_mark_eV": -3.4}}, "shares_within_0.3_eV_of_the_valence_band_top_percent": {"Ta 5d": 71, "Cl 3p": 24, "the rest": 5}, "shares_within_0.3_eV_of_the_conduction_band_bottom_percent": {"Ta 5d": 74, "Cl 3p": 21, "the rest": 5}, "shares_of_the_highest_filled_state_percent": {"Ta 5d": 71, "Cl 3p": 25, "the rest": 4}, "shares_of_the_lowest_empty_state_percent": {"Ta 5d": 73, "Cl 3p": 21, "the rest": 6}, "other_spins_edge_below_the_valence_band_top_eV": 3.15, "other_spins_edge_above_the_conduction_band_bottom_eV": 0.39, "top_and_bottom_have_opposite_spins": false}, "structure": {"cell": {"a": 10.217}, "sites": [["Cs", "8c", 0.25, 0.25, 0.25], ["Ta", "4a", 0, 0, 0], ["Cl", "24e", 0.2365, 0, 0]], "relaxed_in": "r²SCAN+rVV10", "starting_structure": "a measured one from the Crystallography Open Database"}, "ground_state": {"method": "r²SCAN+rVV10", "program": "our DFT code", "energy_above_hull_meV_per_atom": 0, "magnetic_order": "ferromagnetic"}, "notes_on_the_results": {"notes": ["Part of Ta 5d lies far down, among the s bands, which pull its lower mark down to −12.9 eV, and can pull its centre too, which comes out at −5.06 eV, so neither is given as a value.", "The highest energy at which Cs 5p holds most of the states is −8.68 eV, and the next band begins 1.70 eV above that.", "The remaining notes are on the crystal's structure and ground state.", "A distortion to a lower symmetry strains the crystal by up to 0.8% and shifts atoms by up to 0.03 Å, which is averaged out in the structure that is given."]}, "run_times": {"this_property": ["Our DFT code, r²SCAN+rVV10 single point with density of states (9 atoms, 5×5×5 k-mesh, 10×10×10 k-mesh for the density of states, spin-polarised): 41 s on 16 vCPUs (AMD EPYC)."]}}